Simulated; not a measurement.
{"formula": "Cu2HfSe3", "space_group": "C2/m", "property": "Seebeck coefficient against doping and temperature", "of": {"carriers": "electrons"}, "method": {"name": "Boltzmann equation at a constant relaxation time, on r²SCAN's bands with spin–orbit coupling", "program": "The DFT code and BoltzTraP2 26.3.1", "known_error": "In our tests on 18 doped crystals with gaps under 1 eV in r²SCAN, it missed 76 measured coefficients by 24 μV/K in the median, and nine in ten by under 100. Our checks add no k-points between the lines that a note describes, so a value can occasionally be off by several times what they show, above all where many bands cross near an edge, as in a supercell."}, "notes": ["The undoped values hang on the gap, and the coefficient above all on the assumption that electrons and holes have the same relaxation time. At 300 K they hold only for a perfect crystal, since a real one's defects can outnumber so few carriers.", "Each mass is that of one parabolic band with as many electrons and the same conductivity or Seebeck coefficient. Those are of the electrons alone, and count the undoped crystal's own among them.", "While one sign of carrier conducts, the coefficient depends on how the relaxation time changes with energy, and not on its length. The second set of values has scattering in proportion to the density of states, which in doped crystals missed measurements by more, nearly always falling short, and sometimes had the wrong sign.", "Doping only moves the Fermi level in the static crystal's bands, which is crude at 10²¹ per cm³. Phonon drag and polarons are left out, and whether the crystal can be so doped or so heated isn't calculated.", "The remaining notes are on the crystal's structure and ground state.", "r²SCAN puts Cu's and Ag's filled d levels too high, so such a compound's gap is typically 0.6 to 1.1 eV too narrow, and can close."], "caution": "Some of these results are doubtful; see the notes after them.", "structure": {"cell": {"a": 19.151, "b": 3.855, "c": 6.842, "beta": 96.83}, "sites": [["Cu", "4i", 0.045, 0, 0.1596], ["Cu", "4i", 0.2906, 0, 0.5587], ["Hf", "4i", 0.3524, 0, 0.9525], ["Se", "4i", 0.0848, 0, 0.8328], ["Se", "4i", 0.2459, 0, 0.2153], ["Se", "4i", 0.4161, 0, 0.6451]], "relaxed_in": "r²SCAN", "starting_structure": "a calculated one, made by putting other elements into a structure from the Materials Project or the Crystallography Open Database and relaxing it with the learned potential PET-OMat"}, "values": {"net_doping_per_cm3": [1e+18, 1e+19, 1e+20, 1e+21], "seebeck_coefficient_microvolt_per_K": {"300 K": [-509, -313, -139, -17], "600 K": [-585, -403, -212, -44], "900 K": [-232, -406, -251, -75]}, "seebeck_coefficient_with_scattering_by_density_of_states_microvolt_per_K": {"300 K": [-460, -265, -93, -20], "600 K": [-540, -352, -167, -32], "900 K": [-357, -383, -211, -44]}, "seebeck_coefficient_by_axis_microvolt_per_K": {"best conducting": {"300 K": [-511, -316, -144, -24], "600 K": [-590, -410, -219, -49], "900 K": [-227, -411, -258, -75]}, "second": {"300 K": [-507, -311, -135, 16], "600 K": [-581, -392, -199, -15], "900 K": [-311, -401, -231, -57]}, "third": {"300 K": [-493, -296, -112, -10], "600 K": [-547, -368, -176, -49], "900 K": [-87, -360, -229, -123]}}, "conductivity_over_relaxation_time_1e18_per_ohm_m_s": {"300 K": [0.037, 0.37, 3.8, 31], "600 K": [0.038, 0.37, 3.7, 29], "900 K": [0.15, 0.39, 3.5, 28]}, "conductivity_over_relaxation_time_by_axis_1e18_per_ohm_m_s": {"best conducting": {"300 K": [0.076, 0.76, 7.8, 75], "600 K": [0.081, 0.79, 8.0, 71], "900 K": [0.34, 0.86, 7.8, 67]}, "second": {"300 K": [0.025, 0.25, 2.5, 14], "600 K": [0.024, 0.24, 2.3, 13], "900 K": [0.081, 0.23, 2.1, 13]}, "third": {"300 K": [0.0098, 0.098, 0.9, 3.6], "600 K": [0.0081, 0.079, 0.72, 3.6], "900 K": [0.032, 0.072, 0.6, 4.0]}}, "undoped_seebeck_coefficient_microvolt_per_K": {"300 K": -55, "600 K": -173, "900 K": -152}, "undoped_seebeck_coefficient_with_scattering_by_density_of_states_microvolt_per_K": {"300 K": -134, "600 K": -357, "900 K": -319}, "undoped_seebeck_coefficient_by_axis_microvolt_per_K": {"best conducting": {"300 K": 72, "600 K": -128, "900 K": -145}, "second": {"300 K": -560, "600 K": -392, "900 K": -250}, "third": {"300 K": -187, "600 K": -105, "900 K": 7}}, "undoped_conductivity_over_relaxation_time_1e18_per_ohm_m_s": {"300 K": 2.5e-06, "600 K": 0.0075, "900 K": 0.14}, "undoped_conductivity_over_relaxation_time_by_axis_1e18_per_ohm_m_s": {"best conducting": {"300 K": 5.7e-06, "600 K": 0.017, "900 K": 0.31}, "second": {"300 K": 1.3e-06, "600 K": 0.0039, "900 K": 0.073}, "third": {"300 K": 6.6e-07, "600 K": 0.0017, "900 K": 0.03}}, "undoped_carriers_of_each_sign_per_cm3": {"300 K": 36000000000000.0, "600 K": 1.3e+17, "900 K": 2.6e+18}, "fermi_level_above_the_conduction_band_bottom_eV": {"300 K": [-0.09, -0.02, 0.06, 0.3], "600 K": [-0.23, -0.11, 0.03, 0.3], "900 K": [-0.3, -0.21, -0.02, 0.28]}, "conductivity_mass_in_electron_masses": {"300 K": [0.76, 0.76, 0.75, 0.91], "600 K": [0.76, 0.76, 0.76, 0.96], "900 K": [0.8, 0.8, 0.81, 1.0]}, "seebeck_mass_in_electron_masses": {"300 K": [1.1, 1.1, 1.2, 0.58], "600 K": [1.2, 1.2, 1.1, 0.74], "900 K": [1.1, 1.1, 1.1, 0.86]}, "highest_power_factor_over_relaxation_time_1e10_W_per_m_K2_s": {"300 K": 7.9, "600 K": 18, "900 K": 26}, "doping_at_that_power_factor_per_cm3": {"300 K": 2e+20, "600 K": 2e+20, "900 K": 3e+20}, "seebeck_coefficient_at_that_power_factor_microvolt_per_K": {"300 K": -98, "600 K": -156, "900 K": -169}, "with_a_coefficient_of_at_least_100_microvolt_per_K": {"highest_power_factor_over_relaxation_time_1e10_W_per_m_K2_s": {"300 K": 7.9}, "doping_at_that_power_factor_per_cm3": {"300 K": 2e+20}, "seebeck_coefficient_at_that_power_factor_microvolt_per_K": {"300 K": -100}}, "gap_of_these_bands_eV": 0.7}, "ground_state": {"method": "r²SCAN", "program": "dft", "energy_above_hull_meV_per_atom": 0, "magnetic_order": "none"}, "notes_on_the_results": {"notes": ["The undoped crystal's own electrons and holes change the coefficient by 10 μV/K or more up to 10¹⁸ per cm³ at 600 K and up to 10¹⁹ at 900 K, and the second set's often at heavier doping and lower temperature too. Those values hang on the gap, and on giving electrons and holes the same relaxation time. r²SCAN usually makes a gap too narrow.", "The bands have a gap of 0.70 eV, against a gap of 0.74 eV without spin–orbit coupling.", "Within 0.3 eV of their bottom, the conduction bands have minima at the zone-boundary point k = (0, 0, 0.5) (one valley). Here k is in the reciprocal axes of the conventional cell. Valleys with a barrier of under 15 meV between them count as one. Where two bands cross, the interpolation can make the crossing look like a valley.", "The sums count the calculated bands' states within 1.2 eV of the band edges, with BoltzTraP2's limit on the Fermi function's argument (fd._FD_XMAX) set to 60. For the second set, our script finds the mean squared velocity at each energy in bins of 0.005 meV, on up to eight randomly shifted k-meshes.", "BoltzTraP2 interpolated the bands from 1,067 k-points that symmetry leaves distinct, and misses further points near the edges by about 1 meV. The crystal's lattice planes lie up to 9.5 Å apart, so each k-point near a band edge was put on a line of 16 across the zone, at right angles to those planes. As a check, the sums were repeated with lines of half as many, and with a Fourier series that is smoother from one line to the next, each time with other random shifts. That changes the given tables of Seebeck coefficients and conductivities by 2% or less, with a coefficient's size taken as at least 86 μV/K and at most 500.", "The values without an axis are for grains of all orientations side by side. In so low a symmetry the axes are the conductivity's principal ones, which are found anew at each doping and temperature. It can conduct under 5% as well along the third as it does at best, so the coefficient there is of little use, and a few carriers of the other sign can set it.", "The highest power factor is sought among the dopings of 10¹⁷ to 10²¹ per cm³ that give the coefficient the carriers' own sign, and leave the Fermi level within 0.5 eV of the gap. At 300 K its coefficient is under 100 μV/K in size, so the carriers' own conduction of heat would leave a poor thermoelectric."]}, "run_times": {"this_property": ["r²SCAN+SOC single point with band energies, 3 runs (12 atoms, 100 k-points): from 26 s (bands at 51 k-points) to 72 s (bands at 110 k-points) on 16 vCPUs, summing to 2.6 min.", "r²SCAN+SOC single point with band energies, 5 runs (12 atoms, 100 k-points, bands at 158 k-points): 64 s to 7.0 min each on 16 vCPUs (Intel Xeon), summing to 13 min.", "BoltzTraP2, band interpolation and Boltzmann transport, 3 runs (12 atoms, 10 bands): from 14 s (543 irreducible k-points) to 23 s (1,067 irreducible k-points) on 4 vCPUs (AMD EPYC), summing to 56 s.", "BoltzTraP2, band interpolation and search for valleys (12 atoms, 10 bands, 283 irreducible k-points): 4 s on 4 vCPUs (AMD EPYC).", "Together these used 4.3 vCPU-hours."]}}